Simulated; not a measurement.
{"series": "on several surfaces: first Si(NCO)₄ binds at X–H and loses NCO as HNCO; and in this step H₂O replaces the grafted group's NCO with OH, releasing HNCO", "what_changes": "the surface", "about": "These values are gathered from the members' own records, and the series may have further members that aren't given here. A pair of members is compared in the methods that have both. The methods disagree on it if two put it in opposite orders, each by more than any stated margin, and it's otherwise too close to tell if one is within that margin. Signs are counted likewise. A percentage is null where the mean size is within the margin. Agreement between methods doesn't show that they're right.", "quantities": [{"quantity": "the barrier from the lowest earlier minimum on the surface to the saddle, in eV", "methods_and_checks": ["Plane-wave PAW DFT on slabs in VASP 6.6.1, with no zero-point terms. A learned potential proposed the structures, r²SCAN+rVV10 converged them, and any other method is a single point on those. This sort of step missed our check against measurements. Against 4 measured apparent activation energies, of silanes with silica's OH and of water with Al–CH₃, with zero-point terms added, r²SCAN+rVV10 was off by 0.27 eV on average (31% of their mean size), and too low in 2. On the same structures the error was 0.26 eV (30%) in HSE06-D3(BJ), 0.28 eV (33%) in rev-vdW-DF2, 0.48 eV (56%) in RPBE. Of 5 differences over 0.3 eV between those cases, r²SCAN+rVV10 had the right sign in 3, and was off by 0.45 eV (55%) on average. One reference was measured in supercritical CO₂, and one is our slope through two measured rates. No barrier of a metal precursor, or on a nitride, was checked. As a rough test of energies, one molecule's ligand exchanges in r²SCAN+rVV10 released this share of a whole cycle's measured heat, which includes the film's condensation: 72% for Al₂O₃. These checks, and any counts of repeated searches, are from calculations in our DFT code, another code. On our DFT code's structures for 81 cases, VASP's barriers and energies differed from that code's by a mean 0.016 eV in r²SCAN+rVV10 (1.4% of their mean size), by 0.009 eV or less in HSE06-D3(BJ) and RPBE (under 1%), and by 0.031 eV in rev-vdW-DF2 (3%). In the 38 quickest of 64 cases that were repeated whole, r²SCAN+rVV10's values differed by a median 0.013 eV (1%). But three of those searches ended with another path or site, and had values up to fourfold, or 1.5 eV, apart. RPBE has no dispersion term, so can put a state that dispersion binds, as it does a large adsorbed molecule, far too high. The methods' agreement is therefore also counted without it."], "members": [{"member": "amorphous SiO₂ with 4.1 OH per nm²", "note": "Its own record lists a doubt. It lies at whichever site of one amorphous patch its own search chose, so a difference from another member can be that of their sites.", "r²SCAN+rVV10": 0.8, "HSE06-D3(BJ)": 0.93, "rev-vdW-DF2": 0.76, "RPBE": 1.06}, {"member": "α-cristobalite SiO₂(101) with 4.9 single silanols per nm²", "r²SCAN+rVV10": 0.97, "HSE06-D3(BJ)": 1.12, "rev-vdW-DF2": 0.98, "RPBE": 1.31}], "agreement": {"margin": 0.03, "all methods but RPBE": {"on_each_member's_sign": {"agree": 2, "disagree": 0}, "on_each_pair's_order": {"agree": 1, "disagree": 0}}, "all methods": {"on_each_member's_sign": {"agree": 2, "disagree": 0}, "on_each_pair's_order": {"agree": 1, "disagree": 0}}, "HSE06-D3(BJ) against r²SCAN+rVV10": {"on_each_member's_sign": {"agree": 2, "disagree": 0}, "on_each_pair's_order": {"agree": 1, "disagree": 0}, "mean_difference": 0.14, "mean_absolute_difference_as_percent_of_the_mean_size": 15.8, "mean_absolute_difference_in_changes_between_members_as_percent_of_their_mean_size": 11.8}, "rev-vdW-DF2 against r²SCAN+rVV10": {"on_each_member's_sign": {"agree": 2, "disagree": 0}, "on_each_pair's_order": {"agree": 1, "disagree": 0}, "mean_difference": -0.015, "mean_absolute_difference_as_percent_of_the_mean_size": 2.8, "mean_absolute_difference_in_changes_between_members_as_percent_of_their_mean_size": 29.4}, "RPBE against r²SCAN+rVV10": {"on_each_member's_sign": {"agree": 2, "disagree": 0}, "on_each_pair's_order": {"agree": 1, "disagree": 0}, "mean_difference": 0.3, "mean_absolute_difference_as_percent_of_the_mean_size": 33.9, "mean_absolute_difference_in_changes_between_members_as_percent_of_their_mean_size": 47.1}}}, {"quantity": "the largest rise on the whole way from the reactants to the products, any desorption included, in eV", "methods_and_checks": ["Plane-wave PAW DFT on slabs in VASP 6.6.1, with no zero-point terms. A learned potential proposed the structures, r²SCAN+rVV10 converged them, and any other method is a single point on those. This sort of step missed our check against measurements. Against 4 measured apparent activation energies, of silanes with silica's OH and of water with Al–CH₃, with zero-point terms added, r²SCAN+rVV10 was off by 0.27 eV on average (31% of their mean size), and too low in 2. On the same structures the error was 0.26 eV (30%) in HSE06-D3(BJ), 0.28 eV (33%) in rev-vdW-DF2, 0.48 eV (56%) in RPBE. Of 5 differences over 0.3 eV between those cases, r²SCAN+rVV10 had the right sign in 3, and was off by 0.45 eV (55%) on average. One reference was measured in supercritical CO₂, and one is our slope through two measured rates. No barrier of a metal precursor, or on a nitride, was checked. As a rough test of energies, one molecule's ligand exchanges in r²SCAN+rVV10 released this share of a whole cycle's measured heat, which includes the film's condensation: 72% for Al₂O₃. These checks, and any counts of repeated searches, are from calculations in our DFT code, another code. On our DFT code's structures for 81 cases, VASP's barriers and energies differed from that code's by a mean 0.016 eV in r²SCAN+rVV10 (1.4% of their mean size), by 0.009 eV or less in HSE06-D3(BJ) and RPBE (under 1%), and by 0.031 eV in rev-vdW-DF2 (3%). In the 38 quickest of 64 cases that were repeated whole, r²SCAN+rVV10's values differed by a median 0.013 eV (1%). But three of those searches ended with another path or site, and had values up to fourfold, or 1.5 eV, apart. RPBE has no dispersion term, so can put a state that dispersion binds, as it does a large adsorbed molecule, far too high. The methods' agreement is therefore also counted without it."], "members": [{"member": "amorphous SiO₂ with 4.1 OH per nm²", "note": "Its own record lists a doubt. It lies at whichever site of one amorphous patch its own search chose, so a difference from another member can be that of their sites.", "r²SCAN+rVV10": 0.8, "HSE06-D3(BJ)": 0.93, "rev-vdW-DF2": 0.76, "RPBE": 1.06}, {"member": "α-cristobalite SiO₂(101) with 4.9 single silanols per nm²", "r²SCAN+rVV10": 0.97, "HSE06-D3(BJ)": 1.12, "rev-vdW-DF2": 0.98, "RPBE": 1.31}], "agreement": {"margin": 0.03, "all methods but RPBE": {"on_each_member's_sign": {"agree": 2, "disagree": 0}, "on_each_pair's_order": {"agree": 1, "disagree": 0}}, "all methods": {"on_each_member's_sign": {"agree": 2, "disagree": 0}, "on_each_pair's_order": {"agree": 1, "disagree": 0}}, "HSE06-D3(BJ) against r²SCAN+rVV10": {"on_each_member's_sign": {"agree": 2, "disagree": 0}, "on_each_pair's_order": {"agree": 1, "disagree": 0}, "mean_difference": 0.14, "mean_absolute_difference_as_percent_of_the_mean_size": 15.8, "mean_absolute_difference_in_changes_between_members_as_percent_of_their_mean_size": 11.8}, "rev-vdW-DF2 against r²SCAN+rVV10": {"on_each_member's_sign": {"agree": 2, "disagree": 0}, "on_each_pair's_order": {"agree": 1, "disagree": 0}, "mean_difference": -0.015, "mean_absolute_difference_as_percent_of_the_mean_size": 2.8, "mean_absolute_difference_in_changes_between_members_as_percent_of_their_mean_size": 29.4}, "RPBE against r²SCAN+rVV10": {"on_each_member's_sign": {"agree": 2, "disagree": 0}, "on_each_pair's_order": {"agree": 1, "disagree": 0}, "mean_difference": 0.3, "mean_absolute_difference_as_percent_of_the_mean_size": 33.9, "mean_absolute_difference_in_changes_between_members_as_percent_of_their_mean_size": 47.1}}}, {"quantity": "the saddle's energy from the gas, in eV", "methods_and_checks": ["Plane-wave PAW DFT on slabs in VASP 6.6.1, with no zero-point terms. A learned potential proposed the structures, r²SCAN+rVV10 converged them, and any other method is a single point on those. This sort of step missed our check against measurements. Against 4 measured apparent activation energies, of silanes with silica's OH and of water with Al–CH₃, with zero-point terms added, r²SCAN+rVV10 was off by 0.27 eV on average (31% of their mean size), and too low in 2. On the same structures the error was 0.26 eV (30%) in HSE06-D3(BJ), 0.28 eV (33%) in rev-vdW-DF2, 0.48 eV (56%) in RPBE. Of 5 differences over 0.3 eV between those cases, r²SCAN+rVV10 had the right sign in 3, and was off by 0.45 eV (55%) on average. One reference was measured in supercritical CO₂, and one is our slope through two measured rates. No barrier of a metal precursor, or on a nitride, was checked. As a rough test of energies, one molecule's ligand exchanges in r²SCAN+rVV10 released this share of a whole cycle's measured heat, which includes the film's condensation: 72% for Al₂O₃. These checks, and any counts of repeated searches, are from calculations in our DFT code, another code. On our DFT code's structures for 81 cases, VASP's barriers and energies differed from that code's by a mean 0.016 eV in r²SCAN+rVV10 (1.4% of their mean size), by 0.009 eV or less in HSE06-D3(BJ) and RPBE (under 1%), and by 0.031 eV in rev-vdW-DF2 (3%). In the 38 quickest of 64 cases that were repeated whole, r²SCAN+rVV10's values differed by a median 0.013 eV (1%). But three of those searches ended with another path or site, and had values up to fourfold, or 1.5 eV, apart. RPBE has no dispersion term, so can put a state that dispersion binds, as it does a large adsorbed molecule, far too high. The methods' agreement is therefore also counted without it."], "members": [{"member": "amorphous SiO₂ with 4.1 OH per nm²", "note": "Its own record lists a doubt. It lies at whichever site of one amorphous patch its own search chose, so a difference from another member can be that of their sites.", "r²SCAN+rVV10": 0.23, "HSE06-D3(BJ)": 0.43, "rev-vdW-DF2": 0.25, "RPBE": 0.91}, {"member": "α-cristobalite SiO₂(101) with 4.9 single silanols per nm²", "r²SCAN+rVV10": 0.21, "HSE06-D3(BJ)": 0.38, "rev-vdW-DF2": 0.27, "RPBE": 0.92}], "agreement": {"margin": 0.03, "all methods but RPBE": {"on_each_member's_sign": {"agree": 2, "disagree": 0}, "on_each_pair's_order": {"agree": 0, "disagree": 0, "too_close_to_tell": 1}}, "all methods": {"on_each_member's_sign": {"agree": 2, "disagree": 0}, "on_each_pair's_order": {"agree": 0, "disagree": 0, "too_close_to_tell": 1}}, "HSE06-D3(BJ) against r²SCAN+rVV10": {"on_each_member's_sign": {"agree": 2, "disagree": 0}, "on_each_pair's_order": {"agree": 0, "disagree": 0, "too_close_to_tell": 1}, "mean_difference": 0.185, "mean_absolute_difference_as_percent_of_the_mean_size": 84.1, "mean_absolute_difference_in_changes_between_members_as_percent_of_their_mean_size": null}, "rev-vdW-DF2 against r²SCAN+rVV10": {"on_each_member's_sign": {"agree": 2, "disagree": 0}, "on_each_pair's_order": {"agree": 0, "disagree": 0, "too_close_to_tell": 1}, "mean_difference": 0.04, "mean_absolute_difference_as_percent_of_the_mean_size": 18.2, "mean_absolute_difference_in_changes_between_members_as_percent_of_their_mean_size": null}, "RPBE against r²SCAN+rVV10": {"on_each_member's_sign": {"agree": 2, "disagree": 0}, "on_each_pair's_order": {"agree": 0, "disagree": 0, "too_close_to_tell": 1}, "mean_difference": 0.695, "mean_absolute_difference_as_percent_of_the_mean_size": 315.9, "mean_absolute_difference_in_changes_between_members_as_percent_of_their_mean_size": null}}}, {"quantity": "the adsorption energy, in eV", "methods_and_checks": ["Plane-wave PAW DFT on slabs in VASP 6.6.1, with no zero-point terms. A learned potential proposed the structures, r²SCAN+rVV10 converged them, and any other method is a single point on those. This sort of step missed our check against measurements. Against 4 measured apparent activation energies, of silanes with silica's OH and of water with Al–CH₃, with zero-point terms added, r²SCAN+rVV10 was off by 0.27 eV on average (31% of their mean size), and too low in 2. On the same structures the error was 0.26 eV (30%) in HSE06-D3(BJ), 0.28 eV (33%) in rev-vdW-DF2, 0.48 eV (56%) in RPBE. Of 5 differences over 0.3 eV between those cases, r²SCAN+rVV10 had the right sign in 3, and was off by 0.45 eV (55%) on average. One reference was measured in supercritical CO₂, and one is our slope through two measured rates. No barrier of a metal precursor, or on a nitride, was checked. As a rough test of energies, one molecule's ligand exchanges in r²SCAN+rVV10 released this share of a whole cycle's measured heat, which includes the film's condensation: 72% for Al₂O₃. These checks, and any counts of repeated searches, are from calculations in our DFT code, another code. On our DFT code's structures for 81 cases, VASP's barriers and energies differed from that code's by a mean 0.016 eV in r²SCAN+rVV10 (1.4% of their mean size), by 0.009 eV or less in HSE06-D3(BJ) and RPBE (under 1%), and by 0.031 eV in rev-vdW-DF2 (3%). In the 38 quickest of 64 cases that were repeated whole, r²SCAN+rVV10's values differed by a median 0.013 eV (1%). But three of those searches ended with another path or site, and had values up to fourfold, or 1.5 eV, apart. RPBE has no dispersion term, so can put a state that dispersion binds, as it does a large adsorbed molecule, far too high. The methods' agreement is therefore also counted without it."], "members": [{"member": "amorphous SiO₂ with 4.1 OH per nm²", "note": "Its own record lists a doubt. It lies at whichever site of one amorphous patch its own search chose, so a difference from another member can be that of their sites.", "r²SCAN+rVV10": -0.58, "HSE06-D3(BJ)": -0.5, "rev-vdW-DF2": -0.51, "RPBE": -0.15}, {"member": "α-cristobalite SiO₂(101) with 4.9 single silanols per nm²", "r²SCAN+rVV10": -0.76, "HSE06-D3(BJ)": -0.74, "rev-vdW-DF2": -0.71, "RPBE": -0.39}], "agreement": {"margin": 0.03, "all methods but RPBE": {"on_each_member's_sign": {"agree": 2, "disagree": 0}, "on_each_pair's_order": {"agree": 1, "disagree": 0}}, "all methods": {"on_each_member's_sign": {"agree": 2, "disagree": 0}, "on_each_pair's_order": {"agree": 1, "disagree": 0}}, "HSE06-D3(BJ) against r²SCAN+rVV10": {"on_each_member's_sign": {"agree": 2, "disagree": 0}, "on_each_pair's_order": {"agree": 1, "disagree": 0}, "mean_difference": 0.05, "mean_absolute_difference_as_percent_of_the_mean_size": 7.5, "mean_absolute_difference_in_changes_between_members_as_percent_of_their_mean_size": 33.3}, "rev-vdW-DF2 against r²SCAN+rVV10": {"on_each_member's_sign": {"agree": 2, "disagree": 0}, "on_each_pair's_order": {"agree": 1, "disagree": 0}, "mean_difference": 0.06, "mean_absolute_difference_as_percent_of_the_mean_size": 9.0, "mean_absolute_difference_in_changes_between_members_as_percent_of_their_mean_size": 11.1}, "RPBE against r²SCAN+rVV10": {"on_each_member's_sign": {"agree": 2, "disagree": 0}, "on_each_pair's_order": {"agree": 1, "disagree": 0}, "mean_difference": 0.4, "mean_absolute_difference_as_percent_of_the_mean_size": 59.7, "mean_absolute_difference_in_changes_between_members_as_percent_of_their_mean_size": 33.3}}}, {"quantity": "the reaction energy, in eV", "methods_and_checks": ["Plane-wave PAW DFT on slabs in VASP 6.6.1, with no zero-point terms. A learned potential proposed the structures, r²SCAN+rVV10 converged them, and any other method is a single point on those. This sort of step missed our check against measurements. Against 4 measured apparent activation energies, of silanes with silica's OH and of water with Al–CH₃, with zero-point terms added, r²SCAN+rVV10 was off by 0.27 eV on average (31% of their mean size), and too low in 2. On the same structures the error was 0.26 eV (30%) in HSE06-D3(BJ), 0.28 eV (33%) in rev-vdW-DF2, 0.48 eV (56%) in RPBE. Of 5 differences over 0.3 eV between those cases, r²SCAN+rVV10 had the right sign in 3, and was off by 0.45 eV (55%) on average. One reference was measured in supercritical CO₂, and one is our slope through two measured rates. No barrier of a metal precursor, or on a nitride, was checked. As a rough test of energies, one molecule's ligand exchanges in r²SCAN+rVV10 released this share of a whole cycle's measured heat, which includes the film's condensation: 72% for Al₂O₃. These checks, and any counts of repeated searches, are from calculations in our DFT code, another code. On our DFT code's structures for 81 cases, VASP's barriers and energies differed from that code's by a mean 0.016 eV in r²SCAN+rVV10 (1.4% of their mean size), by 0.009 eV or less in HSE06-D3(BJ) and RPBE (under 1%), and by 0.031 eV in rev-vdW-DF2 (3%). In the 38 quickest of 64 cases that were repeated whole, r²SCAN+rVV10's values differed by a median 0.013 eV (1%). But three of those searches ended with another path or site, and had values up to fourfold, or 1.5 eV, apart. RPBE has no dispersion term, so can put a state that dispersion binds, as it does a large adsorbed molecule, far too high. The methods' agreement is therefore also counted without it."], "members": [{"member": "amorphous SiO₂ with 4.1 OH per nm²", "note": "Its own record lists a doubt. It lies at whichever site of one amorphous patch its own search chose, so a difference from another member can be that of their sites.", "r²SCAN+rVV10": -0.22, "HSE06-D3(BJ)": -0.09, "rev-vdW-DF2": -0.23, "RPBE": -0.44}, {"member": "α-cristobalite SiO₂(101) with 4.9 single silanols per nm²", "r²SCAN+rVV10": -0.42, "HSE06-D3(BJ)": -0.34, "rev-vdW-DF2": -0.4, "RPBE": -0.47}], "agreement": {"margin": 0.03, "all methods but RPBE": {"on_each_member's_sign": {"agree": 2, "disagree": 0}, "on_each_pair's_order": {"agree": 1, "disagree": 0}}, "all methods": {"on_each_member's_sign": {"agree": 2, "disagree": 0}, "on_each_pair's_order": {"agree": 0, "disagree": 0, "too_close_to_tell": 1}}, "HSE06-D3(BJ) against r²SCAN+rVV10": {"on_each_member's_sign": {"agree": 2, "disagree": 0}, "on_each_pair's_order": {"agree": 1, "disagree": 0}, "mean_difference": 0.105, "mean_absolute_difference_as_percent_of_the_mean_size": 32.8, "mean_absolute_difference_in_changes_between_members_as_percent_of_their_mean_size": 25.0}, "rev-vdW-DF2 against r²SCAN+rVV10": {"on_each_member's_sign": {"agree": 2, "disagree": 0}, "on_each_pair's_order": {"agree": 1, "disagree": 0}, "mean_difference": 0.005, "mean_absolute_difference_as_percent_of_the_mean_size": 4.7, "mean_absolute_difference_in_changes_between_members_as_percent_of_their_mean_size": 15.0}, "RPBE against r²SCAN+rVV10": {"on_each_member's_sign": {"agree": 2, "disagree": 0}, "on_each_pair's_order": {"agree": 0, "disagree": 0, "too_close_to_tell": 1}, "mean_difference": -0.135, "mean_absolute_difference_as_percent_of_the_mean_size": 42.2, "mean_absolute_difference_in_changes_between_members_as_percent_of_their_mean_size": 85.0}}}]}